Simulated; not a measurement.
{"formula": "Ta2AlC", "space_group": "P6_3/mmc", "property": "core-level shift in X-ray photoemission", "of": {"line": "Ta 4f", "reference": "tantalum, in space group 229"}, "method": {"name": "r²SCAN without spin–orbit coupling, with a core electron lifted to the Fermi level on one atom in a supercell of 72 atoms, and the valence electrons relaxed (ΔSCF). Our own script subtracts the reference crystal's result", "program": "VASP 6.6.1", "known_error": "In our tests on 43 lines of metals it missed the measured shifts by 0.3 eV on average, and Pd's and Pt's in intermetallics were about 0.6 too high."}, "notes": ["A positive shift is a higher binding energy than the reference's. The initial-state part is from the level's depth in the ground state, and the screening part is positive where the hole is screened less well than in the reference. Satellites, vibrations and surfaces are left out.", "The level's depth is from the crystal's own cell, and the screening part from two runs of the supercell with the same settings, with the hole and without. There the hole's atom is a species of its own, and the others may have softer PAW files.", "The reference was calculated at its measured structure."], "values": {"binding_energy_from_the_fermi_level_eV": 22.92, "binding_energy_shift_eV": 1.32, "initial_state_part_eV": 1.19, "screening_part_eV": 0.12, "counted_from": "the Fermi level", "reference_counted_from": "the Fermi level"}, "structure": {"cell": {"a": 3.075, "c": 13.931}, "sites": [["Ta", "4f", "1/3", "2/3", 0.5904], ["Al", "2c", "1/3", "2/3", 0.25], ["C", "2a", 0, 0, 0]], "relaxed_in": "r²SCAN", "starting_structure": "a calculated one from the Materials Project"}, "ground_state": {"method": "r²SCAN", "program": "our DFT code", "energy_above_hull_meV_per_atom": 5, "magnetic_order": "none"}, "run_times": {"this_property": ["VASP, r²SCAN ground state with its core levels, 2 runs: 19 s (1 atom, 23×23×23 k-mesh) and 35 s (8 atoms, 1,024 k-points) on 16 vCPUs (AMD EPYC).", "VASP, r²SCAN ΔSCF core-level binding energy from a ground state and a core-hole run, 2 runs: 5.0 min (27 atoms, 4×4×4 k-mesh) and 15 min (72 atoms, 48 k-points) on 16 vCPUs (Intel Xeon).", "Together these used 5.4 vCPU-hours.", "Its runs, timed or not, include those on its reference."]}}